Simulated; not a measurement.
{"material": "amorphous Si₇₄Zn₂₀Ti₆ oxide", "family": "silicate glasses and oxynitrides", "design": {"base": "Si", "second": "Ti", "second_percent": 6, "third": "Zn", "third_percent": 20, "fourth": null, "fourth_percent": 0, "nitrogen": 0}, "nominal_atomic_percent": {"O": 64.29, "Si": 26.43, "Ti": 2.14, "Zn": 7.14}, "method": "One cell of this glass, which learned potentials quenched from the melt and DFT then relaxed. One cell's values scatter about the glass's. Springs kept the hot anions from pairing. So fast a quench leaves more disorder than a real glass has, and the composition may really crystallise or unmix. VASP then calculated the cells in r²SCAN+rVV10 at one k-point, without spin. A cell counts as relaxed if no force is over 0.15 eV/Å. A learned potential proposes how the ions follow a strain or a field, and directions in which it slides are pinned. That can leave one cell's modulus a fifth too high. The moduli are Voigt's averages, an upper bound. Neighbours are counted within 1.32 times the cation's usual distance to its three nearest anions, and their means are over the cations. The mean bond length averages each kind of bond's median. The formation energy is from the elements' crystals and molecules, whose runs had their own cutoff and k-meshes, with no correction. The electrons' responses are plain r²SCAN's. The spectrum is of independent electrons on a finer mesh, with the empty bands raised by HSE06's shift. Tauc's line is fitted where α is 30,000 to 100,000 per cm, and no gap is given where it ends well below the cells' lowest transitions. The index is at 633 nm, from ε∞ in a finite field, with that spectrum's dispersion.", "check_against_measurements": {"summary": "Against measurements on dense films and bulk glasses of oxides and oxynitrides, this method's mean error, and its root-mean-square error in a change, were: density 1% low and 5% (45 cases); Young's modulus 18% low and 21% (29 cases); index 1% high and 3% (34 cases); dielectric constant κ 3% low and 37% (76 cases); Tauc gap 13% low and 23% (31 cases, and 1 with no value). Over amorphous materials of all sorts, they were 1% high and 2% for 50 bond lengths, and 1% high and 13% for 53 coordination numbers. No formation energy or thermal conductivity was compared.", "properties": {"density": {"bar": "met", "least_change_taken_as_resolved": "12%"}, "Young's modulus": {"bar": "missed, with an error in a change of 21% (23% among films), against a bar of 11% and 64% for predicting no change", "least_change_taken_as_resolved": "26%"}, "refractive index": {"bar": "missed, with an error in a change of 4.1% among films, against a bar of 3.5% and 19% for predicting no change", "least_change_taken_as_resolved": "7%"}, "dielectric constant κ": {"bar": "missed, with an error in a change of 37% (45% among films), against a bar of 15% and 90% for predicting no change", "least_change_taken_as_resolved": "45%"}, "Tauc gap": {"bar": "missed, with an error in a change of 23%, against a bar of 9% and 39% for predicting no change", "least_change_taken_as_resolved": "26%"}, "mean bond length": {"bar": "missed, with an error in a change of 2.7% among films, against a bar of 2% and 22% for predicting no change", "least_change_taken_as_resolved": "4%"}, "mean coordination number": {"bar": "missed, with an error in a change of 13% (15% among films), against a bar of 10% and 69% for predicting no change", "least_change_taken_as_resolved": "17%"}}}, "atoms_in_the_cell": {"O": 63, "Si": 26, "Ti": 2, "Zn": 7}, "density_g_per_cm3": 2.832, "youngs_modulus_gpa": 68.919, "mean_coordination": 4.029, "mean_bond_length_angstrom": 1.708, "formation_energy_ev_per_atom": -2.776, "static_dielectric_constant": 5.47, "refractive_index": 1.59, "bulk_modulus_gpa": 42.423, "shear_modulus_gpa": 28.033, "electronic_dielectric_constant": 2.484, "hse06_gap_between_levels_at_gamma_ev": 4.376, "failures": [], "structure_from_the_learned_potential": {"cubic_cell_side_angstrom": 11.09, "positions_angstrom": {"O": [[5.841, 10.245, 1.401], [0.1, 3.442, 8.993], [7.463, 0.771, 2.621], [6.975, 2.321, 4.829], [9.848, 4.478, 2.419], [8.175, 10.713, 0.243], [10.527, 0.262, 7.035], [5.06, 6.504, 3.904], [3.216, 10.352, 2.244], [3.59, 1.923, 8.884], [3.2, 2.03, 3.957], [0.12, 8.979, 0.789], [3.915, 5.047, 8.824], [2.793, 7.66, 4.752], [5.952, 4.708, 2.255], [3.695, 9.134, 0.18], [3.209, 5.771, 0.201], [1.219, 4.414, 1.443], [9.037, 8.192, 10.675], [0.721, 0.553, 4.623], [1.373, 5.769, 7.237], [7.935, 7.323, 8.03], [7.034, 10.787, 4.972], [4.846, 3.977, 4.669], [6.928, 9.253, 9.629], [7.145, 4.973, 7.096], [5.444, 7.377, 8.84], [2.479, 3.924, 5.714], [4.233, 2.008, 6.402], [4.495, 6.648, 6.444], [10.04, 6.984, 1.631], [8.276, 6.301, 3.413], [10.465, 11.033, 2.479], [5.876, 7.125, 1.016], [1.794, 1.347, 6.911], [10.187, 8.009, 4.14], [3.749, 3.303, 10.996], [7.989, 5.49, 0.87], [0.232, 6.714, 10.392], [1.636, 1.839, 10.623], [1.875, 6.91, 2.155], [5.734, 4.929, 10.693], [9.139, 6.313, 5.886], [0.152, 2.406, 2.933], [6.456, 9.307, 7.102], [9.272, 1.183, 4.461], [1.52, 9.861, 6.379], [5.111, 8.883, 4.951], [10.424, 1.082, 9.64], [3.477, 10.695, 7.805], [0.997, 9.087, 3.202], [9.327, 10.026, 8.936], [8.888, 2.73, 7.585], [10.503, 2.89, 0.423], [0.793, 5.729, 4.655], [7.669, 8.256, 5.058], [9.616, 5.234, 8.132], [0.977, 10.287, 8.867], [2.501, 8.225, 8.403], [8.379, 9.367, 2.392], [4.013, 0.704, 0.152], [3.387, 4.853, 2.727], [10.995, 3.811, 6.358]], "Si": [[0.154, 2.329, 10.201], [7.641, 1.022, 4.23], [8.409, 5.98, 7.284], [4.855, 4.983, 3.402], [6.366, 5.623, 0.956], [3.669, 2.949, 5.151], [8.403, 9.6, 10.188], [4.387, 7.422, 5.04], [10.599, 10.95, 8.622], [3.247, 1.882, 10.455], [10.611, 1.083, 3.599], [9.002, 5.792, 2.072], [10.14, 3.661, 7.736], [0.83, 0.236, 6.22], [7.438, 10.522, 1.7], [2.427, 5.465, 1.609], [4.274, 10.428, 1.001], [3.325, 1.203, 7.481], [10.437, 7.664, 0.179], [4.146, 4.745, 10.392], [11.001, 3.552, 1.81], [2.179, 9.666, 7.905], [8.816, 7.249, 4.603], [6.661, 8.309, 8.339], [6.572, 9.348, 5.489], [1.144, 4.792, 5.938]], "Ti": [[1.246, 7.395, 3.911], [10.287, 9.227, 2.529]], "Zn": [[0.332, 6.058, 8.734], [7.543, 3.135, 6.343], [3.069, 6.592, 7.755], [2.594, 0.401, 3.523], [2.076, 8.839, 1.375], [5.496, 5.601, 7.82], [4.968, 7.86, 10.661]]}}, "structure_relaxed_by_dft": {"cubic_cell_side_angstrom": 11.035, "positions_angstrom": {"O": [[5.87, 10.117, 1.45], [0.2, 3.404, 9.02], [7.347, 0.892, 2.612], [6.943, 2.419, 4.898], [9.6, 4.398, 2.41], [8.073, 10.769, 0.241], [10.357, 0.329, 7.074], [4.992, 6.258, 3.852], [3.252, 10.058, 2.184], [3.713, 1.732, 8.932], [3.148, 1.458, 4.001], [0.164, 8.948, 0.922], [3.902, 4.971, 8.686], [2.856, 7.623, 4.757], [5.864, 4.535, 2.16], [3.772, 9.194, 10.983], [3.081, 5.793, 0.088], [1.029, 4.605, 1.392], [8.955, 8.266, 10.761], [0.622, 0.732, 4.752], [1.519, 5.621, 7.108], [7.938, 7.357, 7.981], [6.943, 10.819, 4.939], [4.669, 3.64, 4.433], [6.809, 9.18, 9.619], [7.233, 4.972, 7.1], [5.407, 7.318, 8.753], [2.345, 3.641, 5.459], [4.141, 1.851, 6.388], [4.647, 6.585, 6.371], [10.043, 6.801, 1.527], [8.205, 6.387, 3.352], [10.586, 0.147, 2.485], [5.672, 7.039, 1.114], [1.724, 1.319, 7.12], [10.244, 7.949, 4.029], [3.656, 3.329, 10.922], [7.858, 5.531, 0.815], [0.256, 6.943, 10.204], [1.663, 1.724, 10.597], [1.916, 7.003, 2.134], [5.637, 4.957, 10.577], [9.16, 6.33, 5.83], [0.202, 2.607, 3.046], [6.384, 9.285, 7.035], [9.181, 1.274, 4.405], [1.368, 9.856, 6.334], [5.229, 8.728, 4.78], [10.356, 1.038, 9.698], [3.36, 10.479, 7.802], [1.086, 9.264, 3.449], [9.134, 10.003, 8.884], [8.913, 2.818, 7.744], [10.481, 2.818, 0.493], [0.865, 5.712, 4.575], [7.823, 8.375, 5.06], [9.73, 5.35, 8.11], [0.824, 10.109, 8.846], [2.171, 8.002, 8.187], [8.476, 9.505, 2.439], [4.079, 0.783, 0.352], [3.281, 4.772, 2.57], [10.919, 3.796, 6.332]], "Si": [[0.19, 2.278, 10.208], [7.551, 1.124, 4.222], [8.475, 6.011, 7.261], [4.734, 4.764, 3.291], [6.242, 5.565, 0.944], [3.548, 2.604, 5.019], [8.272, 9.605, 10.182], [4.458, 7.3, 4.944], [10.439, 10.895, 8.632], [3.275, 1.837, 10.479], [10.586, 1.27, 3.65], [8.887, 5.779, 2.02], [10.191, 3.742, 7.8], [0.731, 0.332, 6.296], [7.423, 10.563, 1.734], [2.337, 5.521, 1.527], [4.319, 10.347, 1.002], [3.298, 1.076, 7.531], [10.38, 7.68, 0.203], [4.05, 4.747, 10.276], [10.875, 3.617, 1.833], [2.005, 9.538, 7.839], [8.848, 7.268, 4.546], [6.614, 8.279, 8.263], [6.59, 9.338, 5.423], [1.168, 4.676, 5.821]], "Ti": [[1.292, 7.41, 3.918], [10.374, 9.394, 2.599]], "Zn": [[0.581, 6.478, 8.49], [7.666, 3.095, 6.412], [3.192, 6.529, 7.597], [2.363, 10.855, 3.647], [2.174, 8.748, 1.126], [5.576, 5.498, 7.826], [5.091, 7.874, 10.6]]}}, "run_times": ["melt and quench on the learned potential PET-MAD-S 1.6 (with VASP's single points, to correct its pressure), 6 runs (98 to 101 atoms): 8,102 to 8,689 s each on 4 vCPUs (AMD EPYC).", "r²SCAN+rVV10 relaxation in VASP, 6 runs (98 to 101 atoms): 477 to 2,587 s each on 16 vCPUs (AMD EPYC).", "r²SCAN response to a field in VASP, 4 runs (98 atoms): 902 to 1,914 s each on 16 vCPUs (AMD EPYC, Intel Xeon).", "r²SCAN response to a field in VASP (again, by damped steps, as the Born charges had missed their sum rule), 3 runs (98 atoms): 1,598 to 2,423 s each on 16 vCPUs (AMD EPYC, Intel Xeon).", "r²SCAN+rVV10 force constants in VASP, 4 runs (98 atoms): 977 to 1,352 s each on 16 vCPUs (AMD EPYC, Intel Xeon).", "r²SCAN+rVV10 elastic constants in VASP, 6 runs (98 to 101 atoms): 1,661 to 3,390 s each on 16 vCPUs (AMD EPYC, Intel Xeon).", "HSE06 levels in VASP, 4 runs (98 atoms): 157 to 250 s each on 16 vCPUs (AMD EPYC).", "r²SCAN optical spectrum in VASP, 4 runs (98 atoms): 482 to 724 s each on 16 vCPUs (AMD EPYC)."]}